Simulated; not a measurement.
{"formula": "Ca4Ir", "space_group": "I4_1/amd", "property": "relaxed structure and formation energy", "method": {"name": "r²SCAN", "program": "our DFT code", "known_error": "On alloys and other crystals with few anions or none in our tests, it missed measured formation enthalpies by 0.05 eV per atom and volumes by 1.5% on average. Its competing phases and elements may have used any of our builds. Put on one zero, their energies agreed within 0.13 meV per atom in nine of ten, but about one magnetic run in fifty ended in another state."}, "notes": ["A learned potential took the relaxation's first steps, and DFT finished it. No distortion of lower symmetry was looked for, except any that an order of spins or orbitals brings, so the crystal may be unstable against one.", "The values with spin–orbit coupling rest on a further run, with no atom moved. All the others leave it out. In our tests on six compounds, our DFT code and VASP differed by 0.01 eV per atom on average in the coupling's effect on the formation energy.", "The hull is built from a list of measured and predicted phases of these elements, in the same method. Most of those were relaxed by a learned potential and then loosely by DFT, which in a few left the potential's cell as it was.", "In our tests the cohesive energies of 22 transition metals missed by 0.4 eV per atom on average, and a compound carries its elements' errors in proportion.", "The states at the Fermi level are averaged over about 0.1 eV.", "The formation energy is relative to fcc Ca and fcc Ir.", "Our list of phases has no other structure of this formula, so none was compared."], "values": {"formation_energy_eV_per_atom": -0.276, "energy_above_hull_meV_per_atom": 0, "cohesive_energy_eV_per_atom": 3.37, "band_gap_eV": 0.0, "states_at_fermi_level_per_eV_per_atom": 0.52, "unenhanced_sommerfeld_coefficient_mJ_per_K2_per_mol_of_atoms": 1.22, "density_g_per_cm3": 3.49, "volume_Å3_per_atom": 33.59, "magnetic_order": "none", "formation_energy_with_spin_orbit_eV_per_atom": -0.255, "band_gap_with_spin_orbit_eV": 0.0, "states_at_fermi_level_with_spin_orbit_per_eV_per_atom": 0.53, "dimensions_of_bonding": 3, "is_polar": false, "nearest_neighbours_Å": {"Ca–Ir": 2.8}, "neighbours": {"Ca": "2 Ir at 2.80 and 3.15 Å and 2 Ca at 3.28 and 3.56 Å", "Ir": "8 Ca (4 at 2.80 and 4 at 3.15 Å)"}, "lowest_mixture_of_other_formulas": [{"formula": "Ca5Ir", "space_group": "Pnma", "share_of_atoms": 0.6, "formation_energy_eV_per_atom": -0.237, "structure_is_from": "the Materials Project"}, {"formula": "Ca3Ir", "space_group": "Pnma", "share_of_atoms": 0.4, "formation_energy_eV_per_atom": -0.327, "structure_is_from": "Alexandria"}], "energy_above_that_mixture_meV_per_atom": -3}, "structure": {"origin_choice": 2, "cell": {"a": 9.048, "c": 8.205}, "sites": [["Ca", "16h", 0, 0.0531, 0.1914], ["Ir", "4a", 0, 0.75, 0.125]], "relaxed_in": "r²SCAN", "before_relaxation": {"source": "a calculated one, made by putting other elements into a structure from the Materials Project or the Crystallography Open Database and relaxing it with the learned potential PET-OMat", "space_group": "I4_1/amd", "origin_choice": 2, "cell": {"a": 9.03, "c": 8.318}, "sites": [["Ca", "16h", 0, 0.0554, 0.1897], ["Ir", "4a", 0, 0.75, 0.125]]}}, "notes_on_the_results": {"notes": ["The relaxed crystal is itself among the listed phases, one built by analogy with a form of Eu₄Ir.", "No moments survive from a start with parallel spins."]}, "run_times": {"relaxation_and_ground_state": ["The learned potential PET-MAD, first guess at the structure, which DFT may not use (10 atoms): 13 s on 4 vCPUs (AMD EPYC).", "Our DFT code, r²SCAN single point, 4 runs (10 atoms): from 10 s (5×5×5 k-mesh, light settings) to 18 s (256 k-points) on 4 vCPUs (AMD EPYC), summing to 59 s.", "Our DFT code, r²SCAN relaxation (10 atoms, 5×5×5 k-mesh, 4 steps): 10 s on 16 vCPUs (AMD EPYC).", "Our DFT code, r²SCAN single point with band energies (10 atoms, 5×5×5 k-mesh, bands at 95 k-points): 11 s on 16 vCPUs (AMD EPYC).", "Our DFT code, r²SCAN single point with density of states (10 atoms, 4×4×4 k-mesh, 8×8×8 k-mesh for the density of states): 18 s on 4 vCPUs (AMD EPYC).", "Our DFT code, r²SCAN+SOC single point with density of states (10 atoms, 4×4×4 k-mesh, 8×8×8 k-mesh for the density of states): 23 s on 16 vCPUs (AMD EPYC).", "Together these used 18 vCPU-minutes."]}}